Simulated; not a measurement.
{"formula": "Y3MnRh8", "space_group": "R3m", "property": "magnetic ground state among collinear orders", "method": {"name": "r²SCAN", "program": "dft", "known_error": "On metals of V to Ni other than oxides and halides in our tests, it told rightly whether a magnet has a net moment or is an antiferromagnet in 82 of 96, made strong magnets' net moments 14% too large on average, and gave moments to 13 of 22 that have no magnetic order. Its competing phases and elements may have used any of our builds. Put on one zero, their energies agreed within 0.13 meV per atom in nine of ten, but about one magnetic run in fifty ended in another state."}, "notes": ["The moments are spins alone, and a site's is that within a sphere whose radius is about 0.4 of its atom's shortest bond.", "A label such as Rh3 counts that element's sites, in the structure's order.", "Plain r²SCAN's moments in the antiferromagnetic metals that we tested were about right where the measured ones are large, but 1 to 2 μB too high where those are about 2 μB or less. Plain r²SCAN also gives moments, small or large, to many metals that have no magnetic order."], "caution": "Some of these results are doubtful; see the notes after them.", "values": {"magnetic_order": "antiferromagnetic", "kind_of_order_is_decided_in_this_method": true, "net_moment_μB_per_formula_unit": 0.0, "site_moments_μB": {"Mn": [4.39, -4.39], "Rh3": [0.03, -0.03], "Rh4": [0.07, -0.07, 0.0]}, "list_of_orders": [{"order": "the ground state's order (spins opposed in 2/3 of the Mn–Mn pairs at 5.26 Å and 1/3 at 9.09 Å)", "energy_meV_per_magnetic_atom": -12.3}, {"order": "spins opposed in 2/3 of the Mn–Mn pairs at 5.26 Å and 2/3 at 9.09 Å", "energy_meV_per_magnetic_atom": -12.0}, {"order": "spins opposed in none of the Mn–Mn pairs at 5.26 Å and all at 9.09 Å", "energy_meV_per_magnetic_atom": -1.2}, {"order": "parallel spins", "energy_meV_per_magnetic_atom": 0}]}, "structure": {"cell": {"a": 5.252, "c": 25.719}, "sites": [["Y", "3a", 0, 0, 0], ["Y", "3a", 0, 0, 0.1282], ["Y", "3a", 0, 0, 0.5099], ["Mn", "3a", 0, 0, 0.6329], ["Rh", "3a", 0, 0, 0.3161], ["Rh", "3a", 0, 0, 0.8163], ["Rh", "9b", 0.1671, 0.8329, 0.3987], ["Rh", "9b", 0.167, 0.833, 0.9008]], "relaxed_in": "r²SCAN", "starting_structure": "a calculated one from the Alexandria database"}, "ground_state": {"method": "r²SCAN", "program": "dft", "energy_above_hull_meV_per_atom": 37}, "notes_on_the_results": {"notes": ["By their coarse meshes of k-points, the list's energies can be several meV off.", "Spins are opposed in 2/3 of the Mn–Mn pairs at 5.25 Å. The spins form alternating (101) layers, 4.5 Å apart.", "This is the lowest state found from four collinear starts. The list's distances and energies, per Mn, are from rougher runs with fewer k-points, on the structure relaxed from parallel spins. With the two compared states relaxed and with the full k-points, this state lies 12.7 meV per Mn below parallel spins.", "By our own fit to the orders' energies, the Mn–Mn pairs at 5.26 Å favour opposed spins, yet this order has 1/3 of them parallel. So a non-collinear order, which this search leaves out, is likely to be lower.", "In its magnetic order, a distortion shifts atoms by up to 0.01 Å, which is averaged out in the structure that is given."]}}